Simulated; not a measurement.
{"formula": "Sc7P3", "space_group": "P6_3mc", "property": "surface energy and work function", "of": {"face": "(1 0 -1 1)", "terminations": ["2 Sc, with ScP at 0.20 Å beneath it as cut", "Sc, with 2 P at 0.60 Å beneath it as cut"]}, "method": {"name": "r²SCAN on a slab", "program": "dft", "known_error": "In our r²SCAN tests on four faces of Fe and Ni, work functions were 0.25 to 1.0 eV too low, and Fe's mean surface energy matched measurement; other magnets' are untested."}, "notes": ["Those differ slightly, which adds to the error of any difference between the runs, and can by itself fail a check.", "The slab was started in the crystal's magnetic order, and no other was tried at the face.", "The surface stress is rough: in our test on one face of a metal, it went from 0.8 to 1.9 N/m with the mesh and the thickness.", "The slab's two sides differ, so its energy and stress are their means, and any pair of numbers is in the order of the terminations.", "The slab is bare and stoichiometric. A learned potential (PET-OMat) chose its cut and starting positions, from which r²SCAN relaxed it, with its middle held. A reconstruction may have been missed, and no other thickness was tried."], "caution": "Some of these results are doubtful; see the notes after them.", "structure": {"cell": {"a": 8.97, "c": 5.675}, "sites": [["Sc", "2b", "1/3", "2/3", 0], ["Sc", "6c", 0.1237, 0.8763, 0.1715], ["Sc", "6c", 0.4651, 0.5349, 0.4356], ["P", "6c", 0.1915, 0.8085, 0.728]], "relaxed_in": "r²SCAN", "starting_structure": "a calculated one from the Materials Project", "slab": {"atoms": 60, "thickness_A": 13.7, "surface_cell": {"a": 8.97, "b": 10.61, "gamma": 65.0}}}, "values": {"mean_surface_energy_J_per_m2": 1.35, "work_function_eV": [3.33, 3.22], "mean_tensile_surface_stress_averaged_over_directions_N_per_m": 0.9, "outer_atoms_move_out_from_slab_middle_A": [{"Sc": -0.3}, {"Sc": -0.2}]}, "ground_state": {"method": "r²SCAN", "program": "dft", "energy_above_hull_meV_per_atom": 9, "magnetic_order": "ferromagnetic", "kind_of_order_is_decided_in_this_method": false}, "notes_on_the_results": {"notes": ["The final run, on a finer mesh than the relaxation's, leaves forces of up to 0.18 eV/Å, so the moves are rough.", "The cut breaks 27.8 Sc–Sc (3.04 to 3.47 Å) and 16.2 Sc–P (2.63 to 3.03 Å) bonds per nm², besides 2.3 Sc–P (3.33 Å) contacts, for the two new faces together.", "Another cut of this face gives 1.32 J/m², as the mean of its two sides.", "The remaining notes are on the crystal's structure and ground state.", "The magnetic order is undecided, since a rougher run with opposed spins, which are slight within the atomic spheres, ended near or below parallel spins and wasn't followed up. DFT often gives a metal weak moments that the real one lacks, so this one's may not be real."]}, "run_times": {"this_property": ["The learned potential PET-OMat, first guess at the structure, which DFT may not use (20 atoms): 11 s on 4 vCPUs (AMD EPYC).", "The learned potential PET-OMat, screening and relaxations of candidate slabs, 4 runs: from 60 s (at most 152 atoms, 2 faces) to 2.4 min (at most 96 atoms, 9 faces) on 16 vCPUs (Intel Xeon), summing to 5.8 min.", "r²SCAN relaxation in a fixed cell, 4 runs (spin-polarised, cell with vacuum): from 2.2 min (40 atoms, 25 k-points, 6 steps) to 30 min (60 atoms, 25 k-points, 7 steps) on 16 vCPUs (AMD EPYC), summing to 54 min.", "r²SCAN single point, 6 runs (spin-polarised): from 63 s (20 atoms, 588 k-points) to 6.5 min (40 atoms, 70 k-points, cell with vacuum) on 16 vCPUs (AMD EPYC), summing to 24 min.", "r²SCAN single point (80 atoms, 28 k-points, spin-polarised, cell with vacuum): 8.6 min on 32 vCPUs (AMD EPYC).", "r²SCAN relaxation in a fixed cell (80 atoms, 15 k-points, spin-polarised, cell with vacuum, 6 steps): 3.2 h on 16 vCPUs (AMD EPYC).", "r²SCAN single point, 2 runs (60 atoms, 49 k-points, spin-polarised, cell with vacuum): 44 to 77 min each on 16 vCPUs (AMD EPYC).", "Together these used 110 vCPU-hours.", "These runs were for 5 cuts of its faces together."]}}